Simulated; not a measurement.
{"formula": "CrSn2Se4", "space_group": "Pbam", "property": "orbital make-up of the electronic states", "method": {"name": "r²SCAN, with Löwdin's projections of the states", "program": "our DFT code", "known_error": "In our tests on 61 crystals, our DFT code and VASP agreed within 0.05 eV on a centre and 1 point on a share nine times in ten, but another choice of orbitals often changes a share by 10 to 60% of itself, and typically moves a centre by 0.1 eV, or by 0.3 for an early metal's d and 0.7 for a metal's p."}, "notes": ["Our DFT code projects the states on free atoms' orbitals, made orthogonal by Löwdin's method, and our own script averages over energy, so counts and shares are approximate.", "A shell's centre is the mean energy of the middle 80% of its filled states, over all its element's atoms, and its marks are the means around their 10% and 90% points. Its count includes its share of the bonds, so a formally empty shell has one too.", "Energies are from the Fermi level, and states are counted down to −17 eV. A shell may have gaps between its marks, so its centre is a mean and needn't be a level. Weight in a distant band can pull a mark far out, and the centre too.", "Densities of states are of both spins, and are converged to about 5%, except beside narrow peaks and in dips. Those at the Fermi level are averaged over about 0.1 eV, so beside a steep edge they take in its tail.", "The rest of the states lies in shells that aren't named, such as most elements' outer s, or in no orbital, as between the atoms. Most metals' empty p shells aren't projected on, so their neighbours' counts and shares take in part of that weight.", "These states are calculated without spin–orbit coupling, which would split Se 4p and Sn 5p.", "The remaining notes are on the crystal's structure and ground state.", "Without a U, r²SCAN can turn an insulating sulfide or selenide with moments into a metal, as r²SCAN did GaV₄S₈ in our tests, though most such metals had no gap in HSE06 either.", "r²SCAN can give a metal moments that are too large, or that the real one lacks, and can choose the wrong order."], "values": {"filled_shells": {"Cr 3d": {"electrons_per_atom": 4.7, "centre_eV": -2.23, "lower_mark_eV": -4.4, "upper_mark_eV": -1.0}, "Sn 5s": {"electrons_per_atom": 1.7, "centre_eV": -6.0, "lower_mark_eV": -9.7, "upper_mark_eV": -0.9}, "Sn 5p": {"electrons_per_atom": 1.8, "centre_eV": null, "lower_mark_eV": null, "upper_mark_eV": -1.0}, "Se 4p": {"electrons_per_atom": 4.5, "centre_eV": -2.84, "lower_mark_eV": -5.5, "upper_mark_eV": -1.0}}, "states_at_the_fermi_level_per_eV_per_atom": 0.39, "mean_states_per_eV_per_atom_in_ranges_from_the_fermi_level": {"−1.5 to 0 eV": 0.56, "−0.3 to 0 eV": 0.39, "0 to 0.3 eV": 0.33, "0 to 1.5 eV": 0.19}, "shares_at_the_fermi_level_percent": {"Se 4p": 55, "Sn 5s": 17, "Sn 5p": 14, "Cr 3d": 11, "the rest": 3}, "states_at_the_fermi_level_per_eV_per_atom_of_its_element": {"Cr 3d": 0.3, "Sn 5s": 0.23, "Sn 5p": 0.18, "Se 4p": 0.37}}, "structure": {"cell": {"a": 7.295, "b": 12.659, "c": 3.882}, "sites": [["Cr", "2a", 0, 0, 0], ["Sn", "4h", 0.1382, 0.3512, 0.5], ["Se", "4g", 0.1133, 0.8102, 0], ["Se", "4h", 0.2182, 0.0504, 0.5]], "relaxed_in": "r²SCAN", "starting_structure": "a calculated one from the Alexandria database"}, "ground_state": {"method": "r²SCAN", "program": "our DFT code", "energy_above_hull_meV_per_atom": 77, "magnetic_order": "ferromagnetic"}, "notes_on_the_results": {"notes": ["Part of Sn 5p lies far down, among the s bands, which pull its lower mark down to −13.0 eV, and can pull its centre too, which comes out at −4.16 eV, so neither is given as a value.", "Within 1.5 eV of the Fermi level the density of states, per eV and atom and averaged over about 0.1 eV, is highest (0.94) at the lower end of that range. Within 1.5 eV of the Fermi level it is lowest (0.022) at +0.80 eV."]}, "run_times": {"this_property": ["Our DFT code, r²SCAN single point with density of states (14 atoms, 135 k-points, 918-point k-mesh for the density of states, spin-polarised): 1.7 min on 16 vCPUs (AMD EPYC)."]}}